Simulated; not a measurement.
{"formula": "PdH2S4O14", "space_group": "P2_1/c", "property": "surface energy and band edges", "of": {"face": "(0 0 1)", "termination": "O, with O at 0.30 Å and O at 1.08 Å beneath it as cut"}, "method": {"name": "r²SCAN+rVV10 on a slab, with HSE06 for the band edges that are marked so", "program": "dft", "known_error": "Magnets with a gap are untested, and on ten faces of other crystals ionisation energies were on average 0.8 eV too low in r²SCAN and 0.4 eV off in HSE06, and up to 1.7 and 1.1 too low."}, "notes": ["The slab was started in the crystal's magnetic order, and no other was tried at the face.", "The band edges are the crystal's own, and leave out the face's states in the gap.", "Layers, chains or molecules can stay where the learned potential left them, with forces under the limit, so the outer atoms' moves are unsure.", "The moments are sizes, for each element's outermost atoms, however deep those lie. Each is within a sphere whose radius is about 0.4 of its atom's shortest bond, so a change in that bond at the face changes the value by that alone.", "The cut isn't flat, but goes round some atoms.", "The cut breaks 3.2 Pd–O (2.20 Å) bonds per nm², for the two new faces together.", "The slab's atoms weren't shaken in DFT, so any distortion that orders the orbitals at the face may have been missed. In our tests with a U on six faces whose ions have a choice of orbitals, shaking lowered two surface energies, by 12 and 23%.", "The slab is bare and stoichiometric. A learned potential (PET-OMat) chose its cut and starting positions, from which r²SCAN+rVV10 relaxed it, with its middle held. A reconstruction may have been missed.", "The remaining notes are on the crystal's structure and ground state.", "Without a U, the gap in r²SCAN+rVV10 of a compound with moments on an open d shell can be several times too narrow.", "r²SCAN+rVV10 can choose the wrong magnetic order, or give one to a crystal that really has none."], "caution": "The crystal's structure or ground state is in some doubt; see the notes after the results.", "values": {"surface_energy_J_per_m2": 0.31, "ionisation_energy_eV": 7.5, "electron_affinity_eV": 5.62, "ionisation_energy_hse06_eV": 8.49, "electron_affinity_hse06_eV": 5.06, "gap_at_face_eV": 1.38, "empty_surface_states_below_conduction_bottom_eV": 0.5, "tensile_surface_stress_averaged_over_directions_N_per_m": 0.5, "outer_atoms_move_out_from_slab_middle_A": {"O": 0.01}, "moment_within_spheres_of_topmost_atoms_μB": {"Pd": 0.0}, "their_moment_within_spheres_in_the_crystal_μB": {"Pd": 1.4}}, "structure": {"cell": {"a": 9.184, "b": 6.803, "c": 9.066, "beta": 116.98}, "sites": [["Pd", "2a", 0, 0, 0], ["H", "4e", 0.4693, 0.2132, 0.5598], ["S", "4e", 0.2035, 0.6818, 0.8843], ["S", "4e", 0.274, 0.1355, 0.6145], ["O", "4e", 0.0686, 0.6873, 0.7188], ["O", "4e", 0.1457, 0.0033, 0.4651], ["O", "4e", 0.1667, 0.2375, 0.1479], ["O", "4e", 0.208, 0.6475, 0.4822], ["O", "4e", 0.3559, 0.2401, 0.0339], ["O", "4e", 0.3595, 0.6226, 0.898], ["O", "4e", 0.3842, 0.0133, 0.7437]], "relaxed_in": "r²SCAN+rVV10", "starting_structure": "a calculated one from the Materials Project", "slab": {"atoms": 126, "thickness_A": 24.2, "surface_cell": {"a": 6.8, "b": 9.18, "gamma": 90.0}}}, "ground_state": {"method": "r²SCAN+rVV10", "program": "dft", "energy_above_hull_meV_per_atom": 0, "magnetic_order": "ferromagnetic", "kind_of_order_is_decided_in_this_method": false}, "notes_on_the_results": {"notes": ["The remaining notes are on the crystal's structure and ground state.", "The magnetic order is undecided, since the lowest states are too close to rank with confidence."]}, "run_times": {"this_property": ["The learned potential PET-OMat, first guess at the structure, which DFT may not use (42 atoms): 15 s on 4 vCPUs (Intel Xeon).", "The learned potential PET-OMat, screening and relaxations of candidate slabs, 5 runs: from 10 s (at most 96 atoms) to 18 min (at most 200 atoms, 8 faces) on 16 vCPUs, summing to 39 min.", "r²SCAN+rVV10 relaxation in a fixed cell, 6 runs (6 k-points, spin-polarised, cell with vacuum): from 1.9 min (84 atoms, 10 steps) to 11 min (126 atoms, 17 steps) on 16 vCPUs, summing to 26 min.", "r²SCAN+rVV10 single point, 12 runs (spin-polarised): from 13 s (42 atoms, 3×3×3 k-mesh) to 6.5 min (210 atoms, 6 k-points, cell with vacuum) on 16 vCPUs, summing to 15 min.", "r²SCAN+rVV10 single point with band energies, 4 runs (spin-polarised): from 13 s (42 atoms, 20 k-points, bands at 1 k-point) to 10 min (210 atoms, 6 k-points, bands at 14 k-points, cell with vacuum) on 16 vCPUs, summing to 18 min.", "HSE06 single point with band energies (42 atoms, 20 k-points, bands at 3 k-points, spin-polarised): 61 s on 16 vCPUs (AMD EPYC).", "HSE06 single point, 3 runs (spin-polarised, cell with vacuum): from 2.8 min (84 atoms, 4 k-points) to 5.3 min (126 atoms, 2 k-points) on 16 vCPUs, summing to 12 min.", "Together these used 30 vCPU-hours.", "These runs were for 3 cuts of its faces together."]}}